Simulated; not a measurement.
{"material": "P6₃mc MoN(11-20) on R-3m PtCoO₂(0001)", "family": "joints between two conductors", "design": {"substrate": "PtCoO2", "film": "MoN", "fit": 1}, "method": "One abrupt interface between two stoichiometric slabs in vacuum, at 0 K, with the film strained to the substrate. Indices are on the axes of each space group's standard setting. Each crystal was relaxed beforehand in r²SCAN+rVV10 in VASP. The learned potential PET-MAD ranked its faces and endings, and with D3 chose the arrangement, and but for magnetic metals and some other magnets set the film's thinning and inner displacements and each slab's far face, which DFT holds as they are. r²SCAN+rVV10 in our DFT code (PAW, 480 eV, dipole correction) relaxed up to 6 Å on each side of the interface, and the same atoms of each slab alone, for up to three pairs of endings. The values are those of the pair with the highest work of separation less the cost of its two cuts, which is the potential's less what the bare slabs gain in DFT.", "check_against_measurements": {"summary": "The works were compared with published values for 30 pairs. The 6 pairs of solid elements, whose values rest on estimated surface energies, were 0.27 J/m² off (root mean square), but the 24 of a metal on a carbide, nitride or boride, mostly measured as liquid drops and then raised by 28% (the median by which the solid metals' calculated surface energies exceed their liquids' measured surface tensions), were 1.3 J/m² too high on average, and their differences hardly beat predicting none (1.15 against 1.26 J/m²). The work functions of 41 faces, nearly all of elements, were 0.31 eV off, and 0.11 eV too low on average. Works between other compounds, and the distance, are unchecked. About a fifth of the library was added after this comparison: most of its magnets, ordered alloys and semimetals, every crystal of over 24 atoms, and those with Pr, Nd or a noble gas.", "properties": {"work of separation": {"bar": "missed, with an error in a change of 1.18 J/m², against a bar of 0.45 and 1.44 for predicting no change", "least_change_taken_as_resolved": "1.45 J/m²"}, "contact potential": {"bar": "missed, with an error in a change of 0.41 eV, against a bar of 0.30 and 0.82 for predicting no change", "least_change_taken_as_resolved": "0.45 eV"}}}, "warnings": ["Nothing tests how far the two crystals would react in time, or whether this interface could be grown. Other faces, endings or oxygen contents can give very different values."], "substrate": {"formula": "PtCoO2", "space_group": "R-3m", "lattice_lengths_A": [2.815, 2.815, 17.819], "face": "(0001)", "cells_in_the_ending": 1, "outer_planes_before_relaxing": "Pt, O at 2.0 Å, Co at 3.0 Å", "on_the_relaxed_bare_face": "each element's outermost atom lies at a depth of 0.0 Å for Pt, 2.0 Å for O and 3.0 Å for Co", "bare_work_function_eV": 5.26}, "film": {"formula": "MoN", "space_group": "P6_3mc", "lattice_lengths_A": [5.733, 5.733, 5.637], "face": "(11-20)", "cells_in_the_ending": 1, "outer_planes_before_relaxing": "Mo₄N₄, Mo₄N₄ at 1.5 Å, Mo₄N₄ at 3.0 Å", "on_the_relaxed_bare_face": "each element's outermost atom lies at a depth of 0.0 Å for N and 0.1 Å for Mo", "note": "The lattice lengths are the unstrained crystal's, and the bare levels the strained film's.", "bare_work_function_eV": 4.1}, "fit": "1 cell of MoN(11-20) on 8 of PtCoO₂(0001), with [0001] along [1-210], in 54.9 Å² and 144 atoms; the film is strained by −0.1% and −1.8% in the plane and +1.2% along its normal", "values": {"work_of_separation_J_per_m2": 5.33, "shortest_distance_across_A": 2.05, "contact_potential_eV": -1.16}, "standard_errors": {}, "definitions": {"work_of_separation_J_per_m2": "The energy to part the interface into two relaxed slabs, with the film still strained.", "shortest_distance_across_A": "The shortest distance between an atom of the substrate and one of the film.", "contact_potential_eV": "The film's work function less the substrate's, on the bare faces that join."}, "search": ["the learned potential PET-MAD, with D3's dispersion, relaxed 96 placings of 6 pairs of endings, and has a work of separation of 5.08 J/m² for this one", "PtCoO₂ ends, before relaxing and in one cell of its face, in Pt, O at 2.0 Å, Co at 3.0 Å", "MoN ends, before relaxing and in one cell of its face, in Mo₄N₄, Mo₄N₄ at 1.5 Å, Mo₄N₄ at 3.0 Å"], "other_endings": ["in the same DFT with MoN ending in Mo₄N₄, Mo₄N₄ at 1.4 Å, Mo₄N₄ at 2.9 Å, which ranks 0.00 J/m² behind: contact potential −1.16 eV and work of separation 5.33 J/m², with a bare work function of 4.10 eV for MoN and N–Pt nearest across (its joined cell's furthest atom, of Pt, moved 0.46 Å)", "in the same DFT with MoN ending in Mo₂N₂, Mo₄N₄ at 1.5 Å, Mo₄N₄ at 3.0 Å (the cut goes through a plane of Mo₄N₄, and leaves it partly filled, with Mo₂N₂), which ranks 1.01 J/m² behind: contact potential −0.97 eV and work of separation 4.38 J/m², with a bare work function of 4.29 eV for MoN and N–Pt nearest across (its joined cell's furthest atom, of Mo, moved 1.80 Å; less sure, for a rearranged joined cell and the start of a reaction or of mixing)", "another pair of endings ties with the first, in this ranking or in the potential's alone, so its values could have come first"], "bonding": "shortest distance across 2.05 Å (N–Pt, the film's atom first); contacts within 1.17 times their covalent radii and 0.7 Å of both atoms' shortest: N–Pt 7.3 per nm² at 2.05–2.07 Å, Mo–Pt 20.0 per nm² at 2.49–2.97 Å", "structure": {"cell_A": [[5.631, 0.0, 0.0], [0.0, 9.753, 0.0], [0.0, 0.0, 38.4]], "symbols": "O Co O Pt O Co O Pt O Co O Pt O Co O Pt O Co O Pt O Co O Pt O Co O Pt O Co O Pt O Co O Pt O Co O Pt O Co O Pt O Co O Pt O Co O Pt O Co O Pt O Co O Pt O Co O Pt Mo Mo Mo Mo N N N N Mo Mo N N N N Mo Mo Mo Mo Mo Mo N N N N Mo Mo N N N N Mo Mo Mo Mo Mo Mo N N N N Mo Mo N N N N Mo Mo Mo Mo Mo Mo N N N N Mo Mo N N N N Mo Mo Mo Mo Mo Mo N N N N Mo Mo N N N N Mo Mo", "substrate_atoms": 64, "positions_from_the_learned_potential_A": [[1.41, 0.81, 6.81], [0.0, 1.62, 7.68], [4.22, 2.44, 8.67], [4.22, 2.44, 10.64], [4.22, 2.45, 12.64], [1.41, 0.81, 13.63], [0.0, 1.63, 14.54], [0.27, 1.34, 16.63], [4.23, 0.81, 6.81], [2.82, 1.62, 7.68], [1.41, 2.44, 8.67], [1.41, 2.44, 10.64], [1.41, 2.43, 12.65], [4.22, 0.82, 13.6], [2.84, 1.66, 14.6], [3.08, 1.92, 16.66], [2.82, 3.25, 6.81], [1.41, 4.06, 7.68], [0.0, 4.87, 8.67], [5.63, 4.88, 10.64], [0.01, 4.88, 12.64], [2.81, 3.25, 13.6], [1.39, 4.03, 14.61], [1.16, 3.77, 16.66], [1.41, 5.69, 6.81], [0.0, 6.5, 7.68], [4.22, 7.31, 8.67], [4.22, 7.31, 10.64], [4.22, 7.33, 12.64], [1.41, 5.69, 13.62], [0.0, 6.51, 14.54], [0.29, 6.22, 16.62], [0.0, 3.25, 6.81], [4.22, 4.06, 7.68], [2.82, 4.87, 8.67], [2.82, 4.88, 10.64], [2.81, 4.88, 12.65], [5.63, 3.25, 13.59], [4.21, 4.07, 14.52], [3.94, 4.34, 16.61], [4.23, 5.69, 6.81], [2.82, 6.5, 7.68], [1.41, 7.31, 8.67], [1.41, 7.31, 10.64], [1.41, 7.3, 12.65], [4.22, 5.7, 13.59], [2.84, 6.54, 14.61], [3.1, 6.8, 16.66], [2.82, 8.13, 6.81], [1.41, 8.94, 7.68], [0.0, 9.75, 8.67], [5.63, 9.75, 10.64], [0.01, 0.01, 12.65], [2.81, 8.13, 13.6], [1.39, 8.9, 14.61], [1.13, 8.64, 16.65], [0.0, 8.13, 6.81], [4.22, 8.94, 7.68], [2.82, 9.75, 8.67], [2.82, 9.75, 10.64], [2.81, 0.01, 12.65], [5.63, 8.13, 13.59], [4.21, 8.94, 14.53], [3.93, 9.23, 16.62], [2.11, 2.88, 31.4], [4.92, 2.96, 31.37], [4.91, 7.78, 31.39], [2.09, 7.81, 31.36], [0.66, 6.28, 31.59], [3.48, 9.3, 31.59], [0.72, 1.4, 31.58], [3.54, 4.43, 31.59], [2.11, 5.35, 30.46], [4.92, 0.47, 30.47], [3.54, 2.08, 30.16], [0.75, 3.74, 30.14], [3.51, 6.96, 30.15], [0.66, 8.62, 30.14], [2.11, 0.48, 30.11], [4.92, 5.33, 30.12], [2.12, 7.84, 28.74], [4.94, 7.74, 28.64], [4.91, 3.0, 28.73], [2.09, 2.84, 28.65], [0.57, 1.25, 28.75], [3.4, 4.56, 28.76], [0.79, 6.13, 28.74], [3.6, 9.44, 28.76], [2.12, 0.51, 27.42], [4.9, 5.35, 27.44], [3.46, 6.98, 27.28], [0.79, 8.55, 27.26], [3.6, 2.1, 27.29], [0.63, 3.68, 27.26], [2.08, 5.3, 27.16], [4.93, 0.38, 27.19], [2.11, 2.92, 25.97], [4.93, 2.84, 25.7], [4.91, 7.87, 25.92], [2.1, 7.65, 25.74], [0.57, 6.11, 25.82], [3.39, 9.4, 25.84], [0.78, 1.23, 25.82], [3.59, 4.53, 25.84], [2.13, 5.4, 24.49], [4.9, 0.46, 24.53], [3.45, 2.08, 24.39], [0.81, 3.67, 24.38], [3.62, 6.97, 24.38], [0.63, 8.55, 24.37], [2.09, 0.43, 24.23], [4.95, 5.24, 24.27], [2.13, 7.79, 23.02], [4.95, 7.72, 22.79], [4.91, 2.98, 22.99], [2.09, 2.75, 22.85], [0.57, 1.22, 22.93], [3.39, 4.51, 22.95], [0.76, 6.11, 22.94], [3.6, 9.38, 22.96], [2.12, 0.48, 21.6], [4.92, 5.3, 21.61], [3.49, 6.92, 21.51], [0.77, 8.54, 21.48], [3.6, 2.04, 21.52], [0.67, 3.66, 21.51], [2.1, 5.29, 21.4], [4.93, 0.32, 21.44], [2.12, 2.88, 20.13], [4.94, 2.84, 19.95], [4.92, 7.79, 20.05], [2.12, 7.6, 20.02], [0.64, 6.1, 20.08], [3.39, 9.34, 20.08], [0.77, 1.22, 20.08], [3.54, 4.47, 20.1], [2.12, 5.32, 18.72], [4.91, 0.41, 18.82], [3.45, 1.99, 18.7], [0.78, 3.67, 18.68], [3.53, 6.86, 18.68], [0.77, 8.59, 18.69], [2.11, 0.4, 18.55], [4.95, 5.17, 18.74]], "relaxed_positions_A": [[1.41, 0.81, 6.81], [0.0, 1.62, 7.68], [4.22, 2.44, 8.67], [4.22, 2.44, 10.64], [4.22, 2.44, 12.64], [1.4, 0.81, 13.63], [-0.0, 1.63, 14.55], [0.27, 1.32, 16.67], [4.23, 0.81, 6.81], [2.82, 1.62, 7.68], [1.41, 2.44, 8.67], [1.41, 2.44, 10.64], [1.41, 2.42, 12.65], [4.23, 0.81, 13.61], [2.85, 1.66, 14.62], [3.1, 1.92, 16.67], [2.82, 3.25, 6.81], [1.41, 4.06, 7.68], [0.0, 4.87, 8.67], [5.63, 4.88, 10.64], [0.01, 4.88, 12.64], [2.82, 3.25, 13.61], [1.39, 4.03, 14.61], [1.17, 3.76, 16.66], [1.41, 5.69, 6.81], [0.0, 6.5, 7.68], [4.22, 7.31, 8.67], [4.22, 7.31, 10.64], [4.22, 7.32, 12.64], [1.4, 5.69, 13.63], [-0.0, 6.51, 14.56], [0.32, 6.19, 16.67], [0.0, 3.25, 6.81], [4.22, 4.06, 7.68], [2.82, 4.87, 8.67], [2.82, 4.88, 10.64], [2.81, 4.88, 12.65], [5.63, 3.25, 13.6], [4.21, 4.06, 14.53], [3.93, 4.37, 16.65], [4.23, 5.69, 6.81], [2.82, 6.5, 7.68], [1.41, 7.31, 8.67], [1.41, 7.31, 10.64], [1.41, 7.3, 12.65], [4.23, 5.69, 13.61], [2.85, 6.54, 14.62], [3.12, 6.8, 16.67], [2.82, 8.13, 6.81], [1.41, 8.94, 7.68], [0.0, 9.75, 8.67], [5.63, 9.75, 10.64], [0.01, 0.0, 12.65], [2.82, 8.13, 13.61], [1.39, 8.9, 14.62], [1.15, 8.65, 16.67], [0.0, 8.13, 6.81], [4.22, 8.94, 7.68], [2.82, 9.75, 8.67], [2.82, 9.75, 10.64], [2.81, 0.0, 12.65], [5.63, 8.12, 13.6], [4.22, 8.94, 14.54], [3.93, 9.24, 16.66], [2.08, 2.85, 31.43], [4.9, 2.93, 31.4], [4.88, 7.75, 31.42], [2.06, 7.78, 31.39], [0.63, 6.25, 31.62], [3.45, 9.27, 31.62], [0.7, 1.37, 31.61], [3.51, 4.4, 31.63], [2.08, 5.32, 30.49], [4.9, 0.44, 30.5], [3.51, 2.05, 30.19], [0.73, 3.71, 30.18], [3.48, 6.93, 30.18], [0.63, 8.59, 30.17], [2.08, 0.45, 30.14], [4.9, 5.31, 30.15], [2.09, 7.81, 28.77], [4.91, 7.71, 28.67], [4.88, 2.97, 28.77], [2.06, 2.81, 28.68], [0.55, 1.22, 28.78], [3.37, 4.53, 28.79], [0.77, 6.1, 28.77], [3.57, 9.41, 28.79], [2.09, 0.48, 27.45], [4.87, 5.32, 27.47], [3.43, 6.95, 27.31], [0.76, 8.52, 27.29], [3.57, 2.07, 27.32], [0.6, 3.65, 27.29], [2.06, 5.27, 27.19], [4.91, 0.35, 27.22], [2.08, 2.89, 26.0], [4.9, 2.81, 25.73], [4.89, 7.84, 25.95], [2.07, 7.62, 25.78], [0.54, 6.08, 25.85], [3.36, 9.37, 25.87], [0.75, 1.2, 25.85], [3.56, 4.5, 25.87], [2.1, 5.37, 24.52], [4.88, 0.43, 24.56], [3.42, 2.05, 24.42], [0.78, 3.64, 24.41], [3.6, 6.94, 24.41], [0.6, 8.52, 24.4], [2.06, 0.4, 24.26], [4.92, 5.21, 24.3], [2.07, 7.74, 23.07], [4.89, 7.71, 22.81], [4.9, 2.96, 23.01], [2.08, 2.72, 22.88], [0.56, 1.21, 22.97], [3.36, 4.49, 22.97], [0.72, 6.09, 22.99], [3.55, 9.36, 22.99], [2.09, 0.46, 21.58], [4.92, 5.26, 21.65], [3.47, 6.91, 21.51], [0.76, 8.52, 21.51], [3.59, 2.02, 21.52], [0.66, 3.66, 21.53], [2.1, 5.31, 21.41], [4.9, 0.3, 21.51], [2.08, 2.8, 20.19], [4.89, 2.86, 19.97], [4.92, 7.78, 20.06], [2.11, 7.59, 20.04], [0.6, 6.1, 20.11], [3.38, 9.32, 20.1], [0.7, 1.22, 20.12], [3.48, 4.46, 20.12], [2.07, 5.37, 18.73], [4.93, 0.34, 18.87], [3.48, 1.98, 18.71], [0.8, 3.68, 18.68], [3.54, 6.83, 18.69], [0.76, 8.59, 18.7], [2.12, 0.44, 18.66], [4.92, 5.1, 18.82]], "largest_force_eV_per_A": 0.069}, "run_times": ["structure search with the learned potential PET-MAD and D3 (144 atoms): 797 s on 16 vCPUs (AMD EPYC).", "r²SCAN+rVV10 relaxation of a slab in our DFT code, 7 runs (64 to 144 atoms): 41 to 1,031 s each on 16 vCPUs (AMD EPYC, Intel Xeon).", "r²SCAN+rVV10 single point of a slab in our DFT code, 7 runs (64 to 144 atoms): 61 to 440 s each on 16 vCPUs (AMD EPYC, Intel Xeon)."]}